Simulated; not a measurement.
{"title": "Selective deposition: a molecule's loss from a full layer of SiPh(OMe)₃ [trimethoxy(phenyl)silane] on amorphous HfO₂ with 6.7 OH per nm², by H₂O [water]", "notation": "A star marks what is bound to the surface. Where an atom or a bond is called the face's, it may be the layer's.", "scope": "Only a few sorts of loss were searched, and “the by-product” is whatever leaves the layer. No other isomer of what leaves was searched.", "series": [{"series": "Selective deposition: a molecule's loss from a layer of SiPh(OMe)₃ [trimethoxy(phenyl)silane] on each surface, by H₂O [water]", "what_changes": "the surface"}, {"series": "Selective deposition: a molecule's loss from a layer of each inhibitor on amorphous HfO₂ with 6.7 OH per nm², by H₂O [water]", "what_changes": "the inhibitor"}, {"series": "Selective deposition: a molecule's loss from a layer of SiPh(OMe)₃ [trimethoxy(phenyl)silane] on amorphous HfO₂ with 6.7 OH per nm², by each co-reactant", "what_changes": "the co-reactant"}], "method": {"slab": "The slab was cut from a glass that the learned potential PET-MAD-S 1.6 quenched from the melt, and that r²SCAN+rVV10 relaxed to zero stress. Its lower part is held, and carries three split water molecules. That potential placed the water, and annealed the slab, and r²SCAN+rVV10 then chose among several forms. It carries a layer of SiC₈H₁₁O₂ from SiPh(OMe)₃, held by Si–O and O–Hf bonds, in place of some of the face's H (SiPh(OMe)₃ + H* → SiC₈H₁₁O₂* + CH₄O), with 3 in the cell, or 2.5 per nm². Learned potentials proposed that packing, and it's full by our own criterion. For each sort of loss up to three molecules were tried, from the half that the potential finds better held (or the nearest pairs, for a disulfide), and the easiest is given. A weaker one may go sooner, and the last ones later. For this record DFT relaxed all but the 49 held atoms of the slab's 168 (Hf₂₈Si₃C₂₄H₄₄O₆₉), in a periodic cell of 11.05 by 10.82 Å at 92° (1.19 nm²) that is 32.5 Å high.", "dft": "Plane-wave PAW DFT, with a cutoff of 540 eV (around which the plane waves fade out), the Γ point alone, Gaussian smearing of 0.01 eV and a dipole correction. Each gas is one molecule in a box, at the same cutoff. Structures were converged on r²SCAN+rVV10's own forces, to 0.03 eV/Å unless a doubt says otherwise, by our optimiser, in which a learned potential only chooses the next point. Each energy is then a single point with a search for lower electronic states, magnetic ones included. The values in HSE06-D3(BJ), optB88-vdW, rev-vdW-DF2 and ωB97M-V are such single points on r²SCAN+rVV10's structures, and not those methods' own minima or saddles.", "search_for_poses": "The bound state is the lowest unreacted one that the searches for reactions met, so only places near the reacting sites were tried.", "search_for_reactions": "The sorts of reaction were chosen by rule, from the molecule's groups and the face's sites. Each was searched with the potential PET-MAD (PET-MAD-S 1.6, learned from r²SCAN without spin), with D3(BJ) added, from many docked starts at a few sites of each kind, by climbing from half-made bonds and by driving them. DFT followed the likeliest paths of the likeliest sorts, going by their tops and by how firmly their products are held. A product is its own path's, and a lower one may lie at another site. A saddle has a negative curvature in DFT, and was followed down on both sides. No barrier was searched for between the gas, the bound state and a path's own start. A lower path, or another reaction altogether, may exist.", "warnings": "The optimiser's points go through the program's interface for dynamics, which can warn of a trajectory's energy whenever the search jumps to an unrelated structure. A real change of electronic state at a given structure shows against its single point, and is then listed as a doubt.", "states": "All of these are r²SCAN+rVV10's, unless a key names another method. An atom's number is its place in the cell, and a bonded neighbour is any atom within about 1.3 times the sum of the covalent radii, which at a saddle can be a mere contact. Energies count from the surface before the step, with any arriving gas far away. An imaginary wavenumber is from DFT's curvature along a direction that the optimiser's model gave, so its size is a lower limit. A slab's gap and edges are those of the whole thin slab at its k-points, surface states and underside included, so they aren't the material's own. Where a molecule has no bound empty level, its LUMO is a state of its box. The dipole is the whole cell's, and is positive where its positive end is on top. Positions are those of the molecule and the atoms that hold it, with the vacuum along +z."}, "known_errors": ["This method's transition states missed our check against measurements: r²SCAN+rVV10 put 18 of 19, mostly of small molecules on silicon and metals, lower against the gas than experiments do, and was off by 0.38 eV on average (76% of their mean size, or 3.7 decades in a rate at 250 °C), and rev-vdW-DF2 by 0.30 eV (59%). A second check judged r²SCAN+rVV10's mean errors by pass marks that we fixed beforehand. Its measurements are mostly of small molecules, and its desorptions mostly of weakly bound ones, near 200 K. The 55 free-energy barriers to desorption from metals were 22% off, mostly too high, which passes, but is no better than guessing one value for all (rev-vdW-DF2 was 30% off, mostly too low, and misses). Without Au and Ag r²SCAN+rVV10's error is 32%, which would miss. The 31 on bare oxides and graphite were 18% off, which passes (rev-vdW-DF2 was 29% off, and misses). The 20 prefactors of desorption were 1.5 decades off, mostly too high, which only just passes, but is no better than guessing one value for all. The 16 free-energy barriers to a first reaction on metals were 26% off, mostly too low, which misses (rev-vdW-DF2 was 26% off, mostly too low, and misses). The 14 free-energy barriers to a layer's decomposition on metals were 51% off, mostly too high, which misses, and is no better than guessing one value for all (rev-vdW-DF2 was 50% off, and misses). The worst was four times too high, in a perfect layer that left its fragments no free site, and 3 more layers gave no value. The 10 chances that a precursor reacts at a collision were 4.2 decades off, too high in 8, which misses, and is no better than guessing one value for all (rev-vdW-DF2 was 4.0 decades off, too high in 8, and misses). About half of those references are our estimates from the dose that saturates a face, whereas the calculation is for its best site. The 12 chances that H₂ or CH₄ reacts at a collision with a metal were 1.6 decades off, too high in 12, which passes (rev-vdW-DF2 was 1.0 decades off, too high in 10, and passes). The 43 full layers' densities were 27% off, which misses. On metals the outcome was right for 42 of 43 molecules that react on heating, and 18 of 27 that leave whole, which misses. Another 5 of its slowest cases hadn't ended. No rate was checked for a precursor of Mo, Ru or Hf, on a native oxide, or for any precursor on a layer.", "Outside the rates, energies are electronic ones, extrapolated to no smearing, with no zero-point, thermal or entropy terms and no spin–orbit coupling. They hold for this slab and coverage, and the slab's size wasn't varied for this case.", "The layer is one small, perfect patch, and its neighbours' rearranging adds noise to every energy. A molecule beside a gap, a step or an earlier loss may go much sooner. One that has made further bonds to the face or to its neighbours, which this layer leaves out, may go much later.", "These are calculated steps on ideal slabs, and no forecast of whether or where a film grows, even where the methods agree. A rule that we built on such steps called 22 of 50 published cases of selective deposition rightly (44%), where always saying “no selectivity” gets 25."], "doubts": ["This is one patch of 1.2 nm² of one glass, whose sites differ from each other and from other patches'.", "Some of these results are doubtful; see the notes after them."], "binding": {"value": {"quantity": "adsorption energy, which is negative where it binds. With its sign turned it's the barrier to desorption, if none lies in the way of adsorption", "eV": {"r²SCAN+rVV10": -0.8, "HSE06-D3(BJ)": -0.62, "optB88-vdW": -0.64, "rev-vdW-DF2": -0.59, "ωB97M-V": -0.82}, "agreement": "The slab's 5 methods with dispersion agree on the sign, and span 0.23 eV, or 29% of r²SCAN+rVV10's value."}, "held_by": "1 bond between its O and the face's Hf and 2 hydrogen bonds between its H and the face's O", "shortest_distances_Å": {"its O to the face's Hf": 2.44, "its H to the face's O": 1.99}, "states": {"the surface alone": {"bonded_neighbours_Å": {"Hf73": "O59 1.96, O63 2.05, O77 2.08, O76 2.09, O66 2.19, O67 2.21"}, "bader_charges_e": {"Hf73": 2.66}, "gap_eV": {"r²SCAN+rVV10": 3.79, "HSE06-D3(BJ)": 4.84}, "band_edges_from_the_vacuum_eV": {"r²SCAN+rVV10": {"highest_filled": -5.04, "lowest_empty": -1.26}, "HSE06-D3(BJ)": {"highest_filled": -5.72, "lowest_empty": -0.88}}, "dipole_e_Å": 0.86}, "the free molecule": {"bonded_neighbours_Å": {"O169": "H170 0.96, H171 0.96", "H171": "O169 0.96"}, "bader_charges_e": {"O169": -1.13, "H171": 0.57}, "homo_lumo_gap_eV": {"r²SCAN+rVV10": 7.22, "HSE06-D3(BJ)": 7.97}}, "the bound molecule": {"bonded_neighbours_Å": {"Hf73": "O59 2.00, O63 2.06, O76 2.08, O77 2.09, O66 2.24, O67 2.24, O169 2.44", "O169": "H170 0.97, H171 0.98, Hf73 2.44", "H171": "O169 0.98"}, "bader_charges_e": {"Hf73": 2.7, "O169": -1.23, "H171": 0.62, "sum over the atoms from the gas": 0.01}, "gap_eV": {"r²SCAN+rVV10": 3.64, "HSE06-D3(BJ)": 4.67}, "dipole_e_Å": 0.97}}, "vibrations": {"method": "r²SCAN+rVV10, harmonic, with imaginary wavenumbers written as negative", "moving_atoms": "H2O3", "zero_point_energy_less_the_reactants_eV": 0.12, "wavenumbers_per_cm": [3664, 3562, 1621, 811, 712, 652, 628, 603, 434, 428, 335, 325, 252, 213, 159]}, "positions_Å": "O59 6.67 10.46 13.54; O63 8.55 12.53 14.16; O66 6.24 12.72 15.13; O67 7.99 8.80 14.85; Hf73 7.66 10.99 15.20; O76 9.68 10.54 15.40; O77 6.17 10.58 16.61; O169 8.14 12.61 16.96; H170 8.99 13.08 17.00; H171 7.51 13.24 16.57"}, "reactions": [{"sort": "the group's replacement by the co-reactant", "equation": "C₈H₁₁O₃Si* + H₂O → C₈H₁₂O₃Si + OH*", "reacting_bonds": {"where_the_path's_search_began": "at a Hf atom bonded to seven O, for the second molecule that was tried", "bonds_to_form": ["H170–O101", "O169–Hf55"], "bonds_to_break": ["O169–H170"], "bonds_free_to_break_or_stay": ["O116–Hf71", "O101–Hf55"]}, "outcome": "One saddle was found on the path.", "doubts": ["Some of these results are doubtful; see the notes after them."], "values": [{"quantity": "barrier, from the bound molecule to the highest saddle", "eV": {"r²SCAN+rVV10": 1.09, "HSE06-D3(BJ)": 1.12, "optB88-vdW": 1.05, "rev-vdW-DF2": 1.03, "ωB97M-V": 1.24}, "agreement": "The slab's 5 methods with dispersion span 0.21 eV, or 19% of r²SCAN+rVV10's value."}, {"quantity": "energy of the highest saddle, from the reactants apart", "eV": {"r²SCAN+rVV10": 0.28, "HSE06-D3(BJ)": 0.5, "optB88-vdW": 0.4, "rev-vdW-DF2": 0.44, "ωB97M-V": 0.42}, "agreement": "The slab's 5 methods with dispersion agree on the sign, and span 0.22 eV, or 79% of r²SCAN+rVV10's value."}, {"quantity": "reaction energy with all the products on the surface, from the reactants apart", "eV": {"r²SCAN+rVV10": 0.26, "HSE06-D3(BJ)": 0.44, "optB88-vdW": 0.39, "rev-vdW-DF2": 0.41, "ωB97M-V": 0.39}, "agreement": "The slab's 5 methods with dispersion agree on the sign, and span 0.18 eV, or 69% of r²SCAN+rVV10's value."}, {"quantity": "reaction energy with the by-product in the gas, from the reactants apart", "eV": {"r²SCAN+rVV10": 1.08, "HSE06-D3(BJ)": 1.16, "optB88-vdW": 1.2, "rev-vdW-DF2": 0.81, "ωB97M-V": 1.26}, "agreement": "The slab's 5 methods with dispersion agree on the sign, and span 0.45 eV, or 42% of r²SCAN+rVV10's value."}, {"quantity": "desorption energy of the by-product, which includes the surface's relaxation afterwards, with no barrier searched for", "eV": {"r²SCAN+rVV10": 0.82, "HSE06-D3(BJ)": 0.72, "optB88-vdW": 0.81, "rev-vdW-DF2": 0.39, "ωB97M-V": 0.87}, "agreement": "The slab's 5 methods with dispersion agree on the sign, and span 0.48 eV, or 59% of r²SCAN+rVV10's value."}], "states": [{"state": "the path's start", "is": "a minimum", "energy_eV": 0.12, "lengths_Å": {"H170–O101": 1.52, "O169–Hf55": 2.45, "O169–H170": 1.0, "O116–Hf71": 2.41, "O101–Hf55": 2.23}}, {"state": "the saddle", "is": "a saddle", "energy_eV": 0.28, "lengths_Å": {"H170–O101": 1.13, "O169–Hf55": 2.17, "O169–H170": 1.25, "O116–Hf71": 2.48, "O101–Hf55": 2.8}, "angles_deg": {"O169–H170–O101": 160, "Hf55–O101–H170": 59, "H170–O169–Hf55": 86, "O101–Hf55–O169": 54}, "imaginary_wavenumber_per_cm": 65, "bonded_neighbours_Å": {"Hf55": "O70 2.06, O81 2.07, O169 2.17, O72 2.18, O51 2.19, O94 2.21, O96 2.30", "Hf71": "O98 2.03, O56 2.05, O80 2.06, O70 2.12, O67 2.23, O61 2.35, O116 2.48", "O101": "H170 1.13, Si103 1.60", "O116": "C115 1.45, Si103 1.67, Hf71 2.48", "O169": "H171 0.96, H170 1.25, Hf55 2.17", "H170": "O101 1.13, O169 1.25"}, "bader_charges_e": {"Hf55": 2.74, "Hf71": 2.74, "O101": -1.53, "O116": -1.42, "O169": -1.25, "H170": 0.64}, "gap_eV": {"r²SCAN+rVV10": 3.89, "HSE06-D3(BJ)": 4.94}, "dipole_e_Å": 0.77}, {"state": "the path's end", "is": "a minimum", "energy_eV": 0.26, "lengths_Å": {"H170–O101": 1.05, "O169–Hf55": 2.1, "O169–H170": 1.38, "O116–Hf71": 2.51, "O101–Hf55": 3.26}, "bonded_neighbours_Å": {"Hf55": "O70 2.07, O81 2.08, O169 2.10, O51 2.16, O72 2.18, O94 2.23, O96 2.26", "Hf71": "O98 2.03, O56 2.05, O80 2.06, O70 2.12, O67 2.22, O61 2.37, O116 2.51", "O101": "H170 1.05, Si103 1.60", "O116": "C115 1.45, Si103 1.67, Hf71 2.51", "O169": "H171 0.96, Hf55 2.10", "H170": "O101 1.05"}, "bader_charges_e": {"Hf55": 2.74, "Hf71": 2.74, "O101": -1.53, "O116": -1.42, "O169": -1.25, "H170": 0.65}, "gap_eV": {"r²SCAN+rVV10": 3.85, "HSE06-D3(BJ)": 4.91}, "dipole_e_Å": 0.76}, {"state": "the surface after the step", "is": "a minimum", "lengths_Å": {"O169–Hf55": 2.04}, "bonded_neighbours_Å": {"Hf55": "O169 2.04, O70 2.05, O81 2.11, O96 2.12, O72 2.22, O94 2.22, O51 2.32", "Hf71": "O98 2.01, O56 2.05, O80 2.05, O70 2.09, O67 2.17, O61 2.27", "O169": "H171 0.96, Hf55 2.04"}, "bader_charges_e": {"Hf55": 2.75, "Hf71": 2.71, "O169": -1.25}, "gap_eV": {"r²SCAN+rVV10": 3.95, "HSE06-D3(BJ)": 5.0}, "band_edges_from_the_vacuum_eV": {"r²SCAN+rVV10": {"highest_filled": -5.04, "lowest_empty": -1.09}, "HSE06-D3(BJ)": {"highest_filled": -5.73, "lowest_empty": -0.73}}, "dipole_e_Å": 0.84}, {"state": "the leaving gas", "is": "a molecule of SiC₈H₁₂O₃", "lengths_Å": {"H170–O101": 0.96}, "bonded_neighbours_Å": {"O101": "H170 0.96, Si103 1.63", "O116": "C115 1.42, Si103 1.64", "H170": "O101 0.96"}, "bader_charges_e": {"O101": -1.43, "O116": -1.42, "H170": 0.6}, "homo_lumo_gap_eV": {"r²SCAN+rVV10": 5.14, "HSE06-D3(BJ)": 5.89}}], "positions_Å": {"the saddle": "O51 3.82 2.81 15.60; Hf55 4.13 4.60 16.82; O56 6.77 6.86 13.48; O61 8.25 4.66 14.83; O67 7.98 8.79 14.81; O70 5.79 5.38 15.87; Hf71 7.36 6.75 15.44; O72 5.56 3.09 17.45; O80 9.42 6.86 15.51; O81 3.13 5.09 15.07; O94 3.17 6.58 17.05; O96 2.17 3.52 17.35; O98 6.19 8.03 16.49; O101 5.51 6.36 18.52; Si103 6.99 6.22 19.10; C104 6.36 4.65 21.36; C105 6.47 3.56 22.22; C106 7.39 2.55 21.96; C107 8.18 2.62 20.82; C108 8.06 3.70 19.95; C109 7.16 4.74 20.21; H110 5.65 5.44 21.59; H111 5.85 3.52 23.11; H112 7.49 1.72 22.64; H113 8.92 1.86 20.61; H114 8.71 3.74 19.09; C115 9.39 6.16 18.14; O116 7.99 6.13 17.76; H117 9.94 5.46 17.52; H118 9.80 7.16 18.00; H119 9.50 5.87 19.19; C120 7.34 8.80 19.43; O121 7.42 7.50 20.01; H122 8.08 8.93 18.64; H123 6.35 8.98 19.00; H124 7.53 9.53 20.22; O169 3.83 4.79 18.96; H170 4.72 5.67 18.93; H171 4.21 4.06 19.47", "the surface after the step": "O51 3.82 2.77 15.58; Hf55 4.24 4.70 16.80; O56 6.74 6.88 13.46; O61 8.28 4.69 14.80; O67 7.95 8.76 14.82; O70 5.89 5.38 15.81; Hf71 7.44 6.72 15.37; O72 5.54 3.04 17.48; O80 9.48 6.83 15.61; O81 3.22 5.11 14.99; O94 3.14 6.62 17.03; O96 2.43 3.80 17.44; O98 6.71 7.67 16.98; O169 4.94 5.56 18.52; H171 5.55 5.01 19.02"}, "notes_on_the_results": {"doubts": ["Its top has no imaginary vibration among the atoms that were moved, so it's very flat, or needs more of the face to move.", "The path's start lies 0.92 eV above the adsorbed complex. No path up to it was converged, so a higher saddle may lie there."]}}, {"sort": "the group's removal with the co-reactant", "equation": "C₈H₁₁O₂Si* + H₂O → C₈H₁₂O₃Si + H*", "reacting_bonds": {"where_the_path's_search_began": "with its hydrogen going to an O atom bonded to one Hf and one Si, for the second molecule that was tried", "bonds_to_form": ["Si103–O169", "H170–O101"], "bonds_to_break": ["O169–H170", "Si103–O101"], "bonds_free_to_break_or_stay": ["O116–Hf71"]}, "outcome": "Two saddles were found on the path.", "doubts": ["Some of these results are doubtful; see the notes after them."], "values": [{"quantity": "barrier, from the bound molecule to the highest saddle", "eV": {"r²SCAN+rVV10": 1.63, "HSE06-D3(BJ)": 1.53, "optB88-vdW": 1.49, "rev-vdW-DF2": 1.41, "ωB97M-V": 1.8}, "agreement": "The slab's 5 methods with dispersion span 0.39 eV, or 24% of r²SCAN+rVV10's value."}, {"quantity": "energy of the highest saddle, from the reactants apart", "eV": {"r²SCAN+rVV10": 0.82, "HSE06-D3(BJ)": 0.91, "optB88-vdW": 0.84, "rev-vdW-DF2": 0.82, "ωB97M-V": 0.99}, "agreement": "The slab's 5 methods with dispersion agree on the sign, and span 0.17 eV, or 21% of r²SCAN+rVV10's value."}, {"quantity": "reaction energy with all the products on the surface, from the reactants apart", "eV": {"r²SCAN+rVV10": 0.23, "HSE06-D3(BJ)": 0.29, "optB88-vdW": 0.23, "rev-vdW-DF2": 0.18, "ωB97M-V": 0.37}, "agreement": "The slab's 5 methods with dispersion agree on the sign, and span 0.19 eV, or 83% of r²SCAN+rVV10's value."}, {"quantity": "reaction energy with the by-product in the gas, from the reactants apart", "eV": {"r²SCAN+rVV10": 1.36, "HSE06-D3(BJ)": 1.46, "optB88-vdW": 1.51, "rev-vdW-DF2": 1.12, "ωB97M-V": 1.54}, "agreement": "The slab's 5 methods with dispersion agree on the sign, and span 0.42 eV, or 31% of r²SCAN+rVV10's value."}, {"quantity": "desorption energy of the by-product, which includes the surface's relaxation afterwards, with no barrier searched for", "eV": {"r²SCAN+rVV10": 1.12, "HSE06-D3(BJ)": 1.16, "optB88-vdW": 1.28, "rev-vdW-DF2": 0.94, "ωB97M-V": 1.17}, "agreement": "The slab's 5 methods with dispersion agree on the sign, and span 0.34 eV, or 30% of r²SCAN+rVV10's value."}], "notes": ["Where two minima follow each other on the path, the saddle between them wasn't located. They can differ in conformation or in bonding."], "states": [{"state": "saddle 1", "is": "a saddle", "energy_eV": 0.82, "lengths_Å": {"Si103–O169": 2.0, "H170–O101": 1.13, "O169–H170": 1.32, "Si103–O101": 1.7, "O116–Hf71": 2.48}, "angles_deg": {"H170–O169–Si103": 67, "O101–Si103–O169": 75, "O169–H170–O101": 135, "Si103–O101–H170": 83}, "imaginary_wavenumber_per_cm": 671, "bonded_neighbours_Å": {"Hf71": "O98 2.04, O80 2.06, O70 2.07, O56 2.08, O67 2.22, O61 2.37, O116 2.48", "O101": "H170 1.13, Si103 1.70, Hf55 2.18", "Si103": "O121 1.65, O101 1.70, O116 1.75, O169 2.00, C109 1.89", "O116": "C115 1.44, Si103 1.75, Hf71 2.48", "O169": "H171 0.96, Si103 2.00", "H170": "O101 1.13"}, "bader_charges_e": {"Hf71": 2.75, "O101": -1.49, "Si103": 3.22, "O116": -1.37, "O169": -1.31, "H170": 0.62}, "gap_eV": {"r²SCAN+rVV10": 3.79, "HSE06-D3(BJ)": 4.83}, "dipole_e_Å": 0.84}, {"state": "the path's end", "is": "a minimum", "energy_eV": 0.23, "lengths_Å": {"Si103–O169": 1.61, "H170–O101": 0.97, "O169–H170": 2.9, "Si103–O101": 3.18, "O116–Hf71": 5.16}, "bonded_neighbours_Å": {"Hf71": "O98 2.02, O56 2.04, O80 2.05, O70 2.11, O67 2.18, O61 2.25", "O101": "H170 0.97, Hf55 2.04", "Si103": "O169 1.61, O121 1.64, O116 1.66, C109 1.85", "O116": "C115 1.43, Si103 1.66", "O169": "H171 0.99, Si103 1.61", "H170": "O101 0.97"}, "bader_charges_e": {"Hf71": 2.71, "O101": -1.26, "Si103": 3.24, "O116": -1.41, "O169": -1.49, "H170": 0.58}, "gap_eV": {"r²SCAN+rVV10": 4.11, "HSE06-D3(BJ)": 5.19}, "dipole_e_Å": 0.52}, {"state": "the surface after the step", "is": "a minimum", "lengths_Å": {"H170–O101": 0.96}, "bonded_neighbours_Å": {"Hf71": "O98 2.03, O56 2.03, O80 2.05, O70 2.10, O67 2.18, O61 2.26", "O101": "H170 0.96, Hf55 2.02", "H170": "O101 0.96"}, "bader_charges_e": {"Hf71": 2.71, "O101": -1.26, "H170": 0.57}, "gap_eV": {"r²SCAN+rVV10": 4.04, "HSE06-D3(BJ)": 5.1}, "band_edges_from_the_vacuum_eV": {"r²SCAN+rVV10": {"highest_filled": -5.36, "lowest_empty": -1.32}, "HSE06-D3(BJ)": {"highest_filled": -6.07, "lowest_empty": -0.96}}, "dipole_e_Å": 0.64}], "notes_on_the_results": {"doubts": ["The path's start lies 0.47 eV above the adsorbed complex. No path up to it was converged, so a higher saddle may lie there."]}}], "rates": {"about": "Rates are by transition-state theory, from each named method's energies on r²SCAN+rVV10's structures, with a value for each temperature. The spread is the range of the methods' logarithms. rev-vdW-DF2 and optB88-vdW are close kin, so their agreement shows little. Gases are ideal, with their translation, rigid rotation, symmetry number and spin. Calculated vibrations are r²SCAN+rVV10's harmonic ones, of the whole molecule and of the surface's light atoms that it engages. A small imaginary one counts as real, and any under 50 cm⁻¹ is raised to that. Estimated vibrations come from a rule of ours, which turns a gas's rigid motions into soft vibrations and is fitted to calculated ones, so their prefactors are only typical ones. On 919 calculated states, most of them outside that fit, it misses the free energy's thermal part by 12% on average (about 13-fold in a rate at 280 °C), and by far more with bulky ligands, so it's shifted to match a like calculated state where there is one. Every site is taken to cover 0.2 nm², to match the calculated one, to ignore its neighbours and to trap each molecule that strikes it while it's empty. Desorption follows from that by detailed balance. “At once” marks a constant over kT/h, about 10¹³ s⁻¹, where this theory fails and no spread is given. A reaction's rate is how fast an unreacted site is converted for good, if that were its only reaction. A layer's group that leaves as a molecule counts as lost only once it's in the gas. The rate includes the wait for a molecule, so it can't exceed the collisions, and methods that all reach that limit may still differ on the barrier. Tunnelling, other conformers and a weakly bound molecule's free gliding are left out, so the spread isn't the whole error. These are single steps on an ideal face, and not rates of growth. An estimate of a top's vibrations is raised by 0.18 eV at 500 K, which is the median excess of the calculated ones in like losses. Where a top has no imaginary vibration, its softest one is taken as the reaction's.", "celsius": [150, 250, 350, 450], "gas_pressure_Pa": 10, "log10_collisions_with_a_site_per_second": [4.8, 4.7, 4.7, 4.7], "the_whole_molecule": {"vibrations": "calculated", "entropy_of_adsorption_J_per_mol_K_at_250_C_and_1_bar": -153, "desorption": {"log10_prefactor_per_second_at_250_C": 16.5, "arrhenius_activation_energy_eV_at_250_C": {"r²SCAN+rVV10": 0.69, "rev-vdW-DF2": 0.48, "optB88-vdW": 0.53, "HSE06-D3(BJ)": 0.51, "ωB97M-V": 0.71}, "log10_rate_constant_per_second": {"r²SCAN+rVV10": [8.2, 9.8, 10.9, 11.6], "rev-vdW-DF2": [10.8, 11.9, 12.6, 13.1], "optB88-vdW": [10.1, 11.4, 12.2, 12.8], "HSE06-D3(BJ)": [10.4, 11.6, 12.4, 12.9], "ωB97M-V": [8.1, 9.7, 10.8, 11.6], "spread": [2.7, 2.2, 1.8, 1.5]}}, "log10_share_of_sites_taken_if_it_did_not_react": {"r²SCAN+rVV10": [-3.5, -5.1, -6.2, -7.0], "rev-vdW-DF2": [-6.0, -7.2, -7.9, -8.5], "optB88-vdW": [-5.4, -6.6, -7.5, -8.1], "HSE06-D3(BJ)": [-5.6, -6.8, -7.7, -8.2], "ωB97M-V": [-3.3, -5.0, -6.1, -6.9], "spread": [2.7, 2.2, 1.8, 1.6]}}, "reactions": [{"equation": "C₈H₁₁O₃Si* + H₂O → C₈H₁₂O₃Si + OH*", "vibrations": "calculated", "over_its_transition_state_from_the_bound_molecule": {"log10_prefactor_per_second_at_250_C": 11.8, "arrhenius_activation_energy_eV_at_250_C": {"r²SCAN+rVV10": 1.0, "rev-vdW-DF2": 0.94, "optB88-vdW": 0.96, "HSE06-D3(BJ)": 1.04, "ωB97M-V": 1.15}, "log10_rate_constant_per_second": {"r²SCAN+rVV10": [-0.1, 2.2, 3.7, 4.9], "rev-vdW-DF2": [0.6, 2.8, 4.2, 5.3], "optB88-vdW": [0.3, 2.5, 4.0, 5.1], "HSE06-D3(BJ)": [-0.5, 1.8, 3.4, 4.6], "ωB97M-V": [-1.9, 0.7, 2.5, 3.8], "spread": [2.5, 2.1, 1.7, 1.5]}}, "log10_reverse_rate_constant_per_second": {"r²SCAN+rVV10": [12.6, 12.5, 12.5, 12.5], "rev-vdW-DF2": [12.6, 12.6, 12.5, 12.5], "optB88-vdW": [12.6, 12.6, 12.5, 12.5], "HSE06-D3(BJ)": [12.2, 12.2, 12.2, 12.3], "ωB97M-V": [12.5, 12.5, 12.5, 12.5], "spread": [0.4, 0.4, 0.3, 0.2]}, "desorption_of_its_by_product": "at once", "log10_chance_that_a_colliding_molecule_reacts_before_it_leaves": {"r²SCAN+rVV10": [-8.4, -7.7, -7.2, -6.8], "rev-vdW-DF2": [-10.2, -9.1, -8.4, -7.9], "optB88-vdW": [-9.8, -8.8, -8.2, -7.6], "HSE06-D3(BJ)": [-10.9, -9.8, -8.9, -8.3], "ωB97M-V": [-10.0, -9.0, -8.3, -7.8], "spread": [2.5, 2.1, 1.7, 1.5]}, "log10_rate_per_site_per_second_if_it_were_the_only_reaction": {"r²SCAN+rVV10": [-3.6, -2.9, -2.5, -2.1], "rev-vdW-DF2": [-5.4, -4.4, -3.7, -3.2], "optB88-vdW": [-5.0, -4.1, -3.5, -3.0], "HSE06-D3(BJ)": [-6.2, -5.0, -4.2, -3.6], "ωB97M-V": [-5.3, -4.3, -3.6, -3.1], "spread": [2.6, 2.1, 1.7, 1.5]}}, {"equation": "C₈H₁₁O₂Si* + H₂O → C₈H₁₂O₃Si + H*", "vibrations": "calculated and estimated", "over_its_transition_state_from_the_bound_molecule": {"log10_prefactor_per_second_at_250_C": 13.5, "log10_rate_constant_per_second": {"r²SCAN+rVV10": [-5.8, -2.2, 0.4, 2.2], "rev-vdW-DF2": [-3.2, 0.0, 2.1, 3.7], "optB88-vdW": [-4.2, -0.8, 1.5, 3.2], "HSE06-D3(BJ)": [-4.7, -1.3, 1.1, 2.8], "ωB97M-V": [-8.0, -3.9, -1.1, 1.0], "spread": [4.8, 3.9, 3.2, 2.7]}}, "log10_rate_per_site_per_second_if_it_were_the_only_reaction": {"r²SCAN+rVV10": [-9.3, -7.3, -5.9, -4.8], "rev-vdW-DF2": [-9.2, -7.2, -5.8, -4.8], "optB88-vdW": [-9.6, -7.5, -6.0, -4.9], "HSE06-D3(BJ)": [-10.3, -8.1, -6.6, -5.4], "ωB97M-V": [-11.3, -8.9, -7.2, -5.9], "spread": [2.1, 1.7, 1.4, 1.1]}}]}, "notes_on_the_results": {"doubts": ["The layer is crowded, in that its weakest molecule gains 0.6 eV less than a lone one in r²SCAN+rVV10. Any one molecule's loss can relieve that, so a fast loss may only thin the layer."]}, "run_times": ["r²SCAN+rVV10 relaxation, with the learned potential PET-MAD choosing the steps, 10 runs (147 to 171 atoms): 83 to 927 s each on 16 vCPUs (AMD EPYC, Intel Xeon).", "r²SCAN+rVV10 single point, with a search for lower electronic states, 19 runs (147 to 171 atoms): 178 to 1,051 s each on 16 vCPUs (AMD EPYC, Intel Xeon).", "r²SCAN+rVV10 relaxation of a molecule in the DFT code, with the learned potential PET-MAD choosing the steps, 2 runs (3 to 24 atoms): 14 to 156 s each on 8 vCPUs (AMD EPYC, Intel Xeon).", "r²SCAN+rVV10 single point of a molecule in the DFT code, with a search for lower electronic states, 2 runs (3 to 24 atoms): 15 to 260 s each on 8 vCPUs (AMD EPYC, Intel Xeon).", "search for the step's paths with the learned potential PET-MAD and D3(BJ), 2 runs (171 atoms): 5,976 to 8,607 s each on 32 vCPUs (AMD EPYC).", "r²SCAN+rVV10 search for saddles and their ends in the DFT code, with the learned potential PET-MAD choosing the steps, 2 runs (171 atoms): 526 to 1,932 s each on 16 vCPUs (AMD EPYC).", "anneals by molecular dynamics, and relaxations with a learned potential, and not DFT, 2 runs (147 atoms): 64 to 99 s each on one shared H100.", "rev-vdW-DF2 single point of a molecule in the DFT code, with a search for lower electronic states, 2 runs (3 to 24 atoms): 9 to 126 s each on 8 vCPUs (AMD EPYC, Intel Xeon).", "optB88-vdW single point of a molecule in the DFT code, with a search for lower electronic states, 2 runs (3 to 24 atoms): 16 to 110 s each on 8 vCPUs (AMD EPYC, Intel Xeon).", "HSE06-D3(BJ) single point of a molecule in the DFT code, with a search for lower electronic states (3 atoms): 10 s on 8 vCPUs (AMD EPYC).", "ωB97M-V single point of a molecule in the DFT code, with a search for lower electronic states (3 atoms): 44 s on 8 vCPUs (AMD EPYC).", "HSE06-D3(BJ) single point of a molecule in the DFT code, with a search for lower electronic states, 2 runs (24 atoms): 43 to 58 s each on 16 vCPUs (AMD EPYC).", "ωB97M-V single point of a molecule in the DFT code, with a search for lower electronic states, 2 runs (24 atoms): 261 to 274 s each on 16 vCPUs (Intel Xeon).", "rev-vdW-DF2 single point, with a search for lower electronic states (168 atoms): 69 s on 16 vCPUs (AMD EPYC).", "optB88-vdW single point, with a search for lower electronic states (168 atoms): 70 s on 16 vCPUs (AMD EPYC).", "HSE06-D3(BJ) single point, with a search for lower electronic states (168 atoms): 969 s on 16 vCPUs (Intel Xeon).", "ωB97M-V single point, with a search for lower electronic states (168 atoms): 3,239 s on 16 vCPUs (Intel Xeon).", "rev-vdW-DF2 single points on 4 structures in the DFT code, with a search for lower electronic states (171 atoms): 969 s on 16 vCPUs (Intel Xeon).", "optB88-vdW single points on 4 structures in the DFT code, with a search for lower electronic states (171 atoms): 372 s on 16 vCPUs (AMD EPYC).", "HSE06-D3(BJ) single points on 4 structures in the DFT code, with a search for lower electronic states (171 atoms): 3,346 s on 16 vCPUs (Intel Xeon).", "ωB97M-V single points on 4 structures in the DFT code, with a search for lower electronic states (171 atoms): 20,141 s on 16 vCPUs (Intel Xeon).", "r²SCAN+rVV10 relaxation of a molecule in the DFT code, with the learned potential PET-MAD choosing the steps (24 atoms): 40 s on 16 vCPUs (Intel Xeon).", "r²SCAN+rVV10 single point of a molecule in the DFT code, with a search for lower electronic states (24 atoms): 81 s on 16 vCPUs (AMD EPYC).", "rev-vdW-DF2 single point of a molecule in the DFT code, with a search for lower electronic states (24 atoms): 253 s on 16 vCPUs (Intel Xeon).", "optB88-vdW single point of a molecule in the DFT code, with a search for lower electronic states (24 atoms): 38 s on 16 vCPUs (Intel Xeon).", "rev-vdW-DF2 single points on 5 structures in the DFT code, with a search for lower electronic states (171 atoms): 390 s on 16 vCPUs (AMD EPYC).", "optB88-vdW single points on 5 structures in the DFT code, with a search for lower electronic states (171 atoms): 1,325 s on 16 vCPUs (Intel Xeon).", "HSE06-D3(BJ) single points on 5 structures in the DFT code, with a search for lower electronic states (171 atoms): 5,708 s on 16 vCPUs (Intel Xeon).", "ωB97M-V single points on 5 structures in the DFT code, with a search for lower electronic states (171 atoms): 9,950 s on 16 vCPUs (AMD EPYC).", "r²SCAN+rVV10 force constants by finite differences in the DFT code, 11 runs (147 to 171 atoms): 206 to 4,227 s each on 16 vCPUs (AMD EPYC, Intel Xeon).", "r²SCAN+rVV10 force constants by finite differences in the DFT code, 2 runs (3 to 24 atoms): 57 to 4,712 s each on 8 vCPUs (AMD EPYC, Intel Xeon)."]}